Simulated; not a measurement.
{"formula": "Pt4Sb3As", "space_group": "P-6m2", "property": "orbital make-up of the electronic states", "method": {"name": "r²SCAN, with Löwdin's projections of the states", "program": "our DFT code", "known_error": "In our tests on 61 crystals, our DFT code and VASP agreed within 0.05 eV on a centre and 1 point on a share nine times in ten, but another choice of orbitals often changes a share by 10 to 60% of itself, and typically moves a centre by 0.1 eV, or by 0.3 for an early metal's d and 0.7 for a metal's p."}, "notes": ["Our DFT code projects the states on free atoms' orbitals, made orthogonal by Löwdin's method, and our own script averages over energy, so counts and shares are approximate.", "A shell's centre is the mean energy of the middle 80% of its filled states, over all its element's atoms, and its marks are the means around their 10% and 90% points. Its count includes its share of the bonds, so a formally empty shell has one too.", "Energies are from the Fermi level, and states are counted down to −12 eV, or −17 for Sb 5s, Sb 5p, As 4s and As 4p. A shell may have gaps between its marks, so its centre is a mean and needn't be a level. Weight in a distant band can pull a mark far out, and the centre too.", "Densities of states are of both spins, and are converged to about 5%, except beside narrow peaks and in dips. Those at the Fermi level are averaged over about 0.1 eV, so beside a steep edge they take in its tail.", "The rest of the states lies in shells that aren't named, such as most elements' outer s, or in no orbital, as between the atoms. Most metals' empty p shells aren't projected on, so their neighbours' counts and shares take in part of that weight.", "These states are calculated without spin–orbit coupling, which would split Pt 5d and Sb 5p."], "values": {"filled_shells": {"Pt 5d": {"electrons_per_atom": 9.0, "centre_eV": -3.93, "lower_mark_eV": -6.1, "upper_mark_eV": -1.9}, "Sb 5s": {"electrons_per_atom": 1.7, "centre_eV": -9.95, "lower_mark_eV": -11.8, "upper_mark_eV": -2.7}, "Sb 5p": {"electrons_per_atom": 3.2, "centre_eV": -4.4, "lower_mark_eV": -7.1, "upper_mark_eV": -0.9}, "As 4s": {"electrons_per_atom": 1.8, "centre_eV": -11.18, "lower_mark_eV": -12.7, "upper_mark_eV": -3.5}, "As 4p": {"electrons_per_atom": 3.4, "centre_eV": -4.07, "lower_mark_eV": -6.7, "upper_mark_eV": -0.8}}, "states_at_the_fermi_level_per_eV_per_atom": 0.47, "mean_states_per_eV_per_atom_in_ranges_from_the_fermi_level": {"−1.5 to 0 eV": 0.46, "−0.3 to 0 eV": 0.45, "0 to 0.3 eV": 0.48, "0 to 1.5 eV": 0.43}, "shares_at_the_fermi_level_percent": {"Pt 5d": 40, "Sb 5p": 32, "As 4p": 13, "Sb 5s": 7, "As 4s": 2, "the rest": 6}, "states_at_the_fermi_level_per_eV_per_atom_of_its_element": {"Pt 5d": 0.37, "Sb 5s": 0.081, "Sb 5p": 0.4, "As 4s": 0.09, "As 4p": 0.48}}, "structure": {"cell": {"a": 4.113, "c": 11.017}, "sites": [["Pt", "2g", 0, 0, 0.1264], ["Pt", "2g", 0, 0, 0.3786], ["Sb", "1c", "1/3", "2/3", 0], ["Sb", "2i", "2/3", "1/3", 0.2581], ["As", "1d", "1/3", "2/3", 0.5]], "relaxed_in": "r²SCAN", "starting_structure": "a calculated one, made by putting other elements into a structure from the Materials Project or the Crystallography Open Database and relaxing it with the learned potential PET-OMat"}, "ground_state": {"method": "r²SCAN", "program": "our DFT code", "energy_above_hull_meV_per_atom": 83, "magnetic_order": "none"}, "notes_on_the_results": {"notes": ["Within 1.5 eV of the Fermi level the density of states, per eV and atom and averaged over about 0.1 eV, is highest (0.52) at −1.05 eV. Within 1.5 eV of the Fermi level it is lowest (0.37) at +0.90 eV."]}, "run_times": {"this_property": ["Our DFT code, r²SCAN single point with density of states (8 atoms, 400 k-points, 1,944-point k-mesh for the density of states): 1.9 min on 4 vCPUs (Intel Xeon)."]}}